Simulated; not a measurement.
{"formula": "MoAlSb", "space_group": "I4mm", "property": "plasma frequency and Fermi velocity", "method": {"name": "r²SCAN", "program": "The DFT code and BoltzTraP2 26.3.1", "known_error": "In our tests on 28 metals, its plasma frequencies missed the measured ones by 13% in the median and were mostly too high, most of all in the magnets Fe and FeSn, at 1.7 and 2.6 times the measured."}, "notes": ["BoltzTraP2 interpolated the bands from 338 irreducible k-points. The sums over the Fermi surface are at 300 K, without spin–orbit coupling. The plasma frequency is Drude's, unscreened. All electrons are taken to have one mean free path λ, which isn't calculated. Correlations that make electrons heavier are left out."], "caution": "Some of these results are doubtful; see the notes after them.", "structure": {"cell": {"a": 3.453, "c": 8.577}, "sites": [["Mo", "2a", 0, 0, 0], ["Al", "2a", 0, 0, 0.3419], ["Sb", "2a", 0, 0, 0.6636]], "relaxed_in": "r²SCAN", "starting_structure": "a calculated one from the Alexandria database"}, "values": {"plasma_frequency_eV": 1.23, "rms_fermi_velocity_1e5_m_per_s": 3.16, "resistivity_times_mean_free_path_1e-16_ohm_m2": 107, "lowest_plasma_frequency_eV": 1.18, "highest_plasma_frequency_eV": 1.34, "resistivity_times_mean_free_path_along_best_axis_1e-16_ohm_m2": 90.1, "resistivity_times_mean_free_path_along_worst_axis_1e-16_ohm_m2": 117}, "ground_state": {"method": "r²SCAN", "program": "dft", "energy_above_hull_meV_per_atom": 87, "magnetic_order": "none"}, "notes_on_the_results": {"notes": ["The plasma frequency is 1.18 eV in the ab plane and 1.34 along c, with a root mean square of 1.23. On their own k-mesh, these sums have 0.10 states per eV and atom at the Fermi level.", "The resistivity times λ is 117 × 10⁻¹⁶ Ω m² in the ab plane and 90.1 along c, with a harmonic mean of 107.", "In this method it has few carriers, whose number rests on a slight overlap of the bands, so these figures are only rough."]}, "run_times": {"this_property": ["r²SCAN single point with band energies, 3 runs (3 atoms, 864 k-points): from 7 s (bands at 153 k-points) to 12 s (bands at 320 k-points) on 4 vCPUs (AMD EPYC), summing to 29 s.", "BoltzTraP2, band interpolation and Boltzmann transport, 2 runs (3 atoms, 3 bands): 3 s (153 irreducible k-points) and 4 s (338 irreducible k-points) on 4 vCPUs (AMD EPYC).", "Together these used 2.4 vCPU-minutes."]}}